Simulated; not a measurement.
{"property": "how strain changes a hop's barrier", "host": "zinc-blende GaP", "formula": "GaP", "defect": "an interstitial O", "symbol": "O_i", "method": "Plane-wave PAW DFT, in a supercell of 256 sites with one k-point away from Γ, Gaussian smearing of 0.01 eV and no symmetry, at 0 K and without vibrations, dispersion or spin–orbit coupling. The starts are the lowest form and the highest saddle of the lowest path for long-range travel that a search with elastic bands had found in r²SCAN, without strain and with an older build. r²SCAN relaxed the atoms to 0.005 eV/Å without strain, and to 0.01 at each strain of the series. The saddle, to twice those forces, came from a minimum-mode search that tested its curvature and order once but not its ends, and was mostly followed by relaxations across that mode and our own Newton steps along it. HSE06 and PBEsol each moved the atoms again, without strain. Each method has its own lattice and elastic constants, and its cutoff's middle is 570 eV in r²SCAN, 510 eV in HSE06 and 510 eV in PBEsol. Each relaxed cell was searched for lower electronic states. A strained one starts from the unstrained structure and magnetic order, so another form may come lower under strain. Dipoles come from the stress less the perfect supercell's, averaged over the defect's own symmetry.", "known_error": "This kind missed its check against measurements. The main methods missed five measured migration volumes, all small, by 93% of their mean size on average. Only one was in a host with a gap, germanium, where r²SCAN has the right sign but over twice the size. No saddle's anisotropy was checked. A migration volume can depend on the supercell's size, mostly in oxides and Ge. In r²SCAN a larger supercell changed 13 of 77 migration volumes by over 10% and 0.5 Å³, with a median of 19% among those. Ten of them were among the 32 in oxides, and two among the five in Ge.", "definitions": "Strain and stress are positive in tension. The conventional cell's a lies along x and its b in the plane of x and y, and tensors are listed as xx, yy, zz, yz, xz and xy. The elastic dipole is minus the formation energy's slope in the strain, with the atoms' chemical potentials fixed. The relaxation volume is that energy's slope in the pressure, where 1 Å³ is 6.24 meV/GPa. It's the crystal's change of volume at a fixed number of sites. An atom's listed neighbours are only its nearest, and may leave out bonds that are over about a tenth longer. The barrier is the saddle's energy over the lowest form's, which needn't lie beside it, and leaves out the defect's formation. The migration dipole is the saddle's less the mean over the lowest form's orientations, and a positive migration volume means that pressure raises the barrier. Under biaxial strain the crystal is a film on the named plane with a free face, and under uniaxial stress a bar along the named direction with free sides, both by linear elasticity. Slopes are for the printed orientation under each equivalent plane or direction. The series takes at each sign the one that lowers the energy most, as if the defect could turn, and does so for the form and the saddle separately, so it gives the easiest copy of this hop, which needn't be enough for long-range travel. The barrier's slopes hold only while a strain splits the lowest form's orientations by less than kT.", "notes": ["This charge needn't be the stable one at a given Fermi level."], "host_crystal": {"space_group": "F-43m", "a_b_c_Å": {"r²SCAN": [5.452, 5.452, 5.452], "HSE06": [5.465, 5.465, 5.465], "PBEsol": [5.438, 5.438, 5.438]}, "volume_per_atom_Å3": {"r²SCAN": 20.26, "HSE06": 20.4, "PBEsol": 20.1}, "bulk_modulus_GPa": {"r²SCAN": 88, "HSE06": 88, "PBEsol": 85}, "elastic_constants_in_r²SCAN_GPa": {"C11": 142, "C12": 61, "C44": 73}, "band_gap_eV": {"r²SCAN": 1.85, "HSE06": 2.27, "PBEsol": 1.46}, "gap_under_pressure_meV_per_GPa": {"r²SCAN": -19.1, "HSE06": -19.7, "PBEsol": -21.2}}, "lowest_form": {"charge": 0, "net_spin_μB": 0, "structure_in_r²SCAN": {"point_group_within_0.04_Å": "m", "in_words": "One O lies between the sites, with 1 P at 1.57 Å and 1 Ga at 1.82 Å. The host's other largest moves are Ga by 0.48 Å and P by 0.41 Å.", "nearest_atoms_Å": ["O 0.00 0.00 0.00", "P 1.26 -0.67 0.67", "Ga -0.57 1.22 -1.23"]}, "Bader_charges_and_volumes_in_r²SCAN": "O -1.51 e and 15.1 Å³; the perfect host's Ga +0.92 e and 14.7 Å³; the perfect host's P -0.92 e and 25.8 Å³", "elastic_dipole_eV": {"r²SCAN": [6.2, 7.2, 7.2, -4.7, 4.1, -4.1], "HSE06": [6.3, 7.3, 7.3, -4.6, 4.1, -4.1], "PBEsol": [5.6, 6.7, 6.7, -4.3, 3.6, -3.6]}, "relaxation_volume_Å3": {"r²SCAN": 12.5, "HSE06": 12.7, "PBEsol": 12.0}}, "saddle": {"charge": 0, "net_spin_μB": 0, "structure_in_r²SCAN": {"point_group_within_0.04_Å": "mm2", "in_words": "One O lies between the sites, with 1 Ga at 1.80 Å and 2 P at 2.05 Å. The host's other largest moves are Ga by 0.47 Å.", "nearest_atoms_Å": ["O 0.00 0.00 0.00", "Ga 0.00 -1.80 0.00", "P -1.45 0.17 1.45", "P 1.45 0.17 -1.45"]}, "Bader_charges_and_volumes_in_r²SCAN": "O -1.06 e and 13.0 Å³", "elastic_dipole_eV": {"r²SCAN": [5.4, 8.6, 5.4, 0.0, -2.0, 0.0], "HSE06": [5.2, 8.7, 5.2, 0.0, -1.7, 0.0], "PBEsol": [5.0, 8.1, 5.0, 0.0, -1.6, 0.0]}, "relaxation_volume_Å3": {"r²SCAN": 11.8, "HSE06": 11.7, "PBEsol": 11.3}}, "hop": {"largest_moves_between_its_ends": "O by (1.1, 0.0, -1.0) Å and Ga by (-0.6, 0.0, 0.6) Å", "barrier_eV": {"r²SCAN": 2.31, "HSE06": 2.51, "PBEsol": 1.98}, "migration_dipole_eV": {"r²SCAN": [-1.5, 1.8, -1.5, 0.0, -2.0, 0.0], "HSE06": [-1.7, 1.8, -1.7, 0.0, -1.7, 0.0], "PBEsol": [-1.4, 1.7, -1.4, 0.0, -1.6, 0.0]}, "migration_volume_Å3": {"r²SCAN": -0.7, "HSE06": -1.0, "PBEsol": -0.7}, "slopes_of_the_barrier": {"meV_per_%_of_biaxial_strain": {"(0 0 1), (1 0 0)": {"r²SCAN": -15, "HSE06": -15, "PBEsol": -16}, "(0 1 0)": {"r²SCAN": 44, "HSE06": 50, "PBEsol": 44}}, "meV_per_%_of_strain_under_uniaxial_stress": {"[1 1 0], [1 -1 0], [0 1 1], [0 1 -1]": {"r²SCAN": -8, "HSE06": -8, "PBEsol": -8}, "[1 0 -1]": {"r²SCAN": 2, "HSE06": 7, "PBEsol": 5}, "[1 0 1]": {"r²SCAN": 42, "HSE06": 42, "PBEsol": 37}}}, "classical_rates_with_an_assumed_prefactor_of_1e13_per_s": {"at_400_°C": {"log10_of_hops_per_s": {"r²SCAN": -4.3, "HSE06": -5.8, "PBEsol": -1.9}, "factor_at_1_GPa_of_pressure": {"r²SCAN": 1.1, "HSE06": 1.1, "PBEsol": 1.1}, "range_of_the_methods_in_decades": 3.9}}}, "agreement_of_the_methods": "Each of the defect's volumes and slopes has 3 methods. Of the 6 that aren't close to zero, they agree on every sign, and their range is a median 8% of the largest size.", "series_in_r²SCAN": {"hydrostatic_pressure": {"volume_change_%": [-1.5, 0.0, 1.5], "pressure_GPa": [1.36, 0.0, -1.27], "lowest_form": {"change_in_formation_energy_meV": [104, 0, -101], "mean_distance_from_O_to_its_1_nearest_P_Å": [1.575, 1.575, 1.575]}, "saddle": {"change_in_formation_energy_meV": [98, 0, -95], "mean_distance_from_O_to_its_1_nearest_Ga_Å": [1.796, 1.798, 1.799]}, "barrier_eV": [2.302, 2.308, 2.314]}, "biaxial_strain_on_(0 0 1)_unless_another_is_named": {"strain_%": [-2.0, -1.0, 0.0, 1.0, 2.0], "stress_GPa": [-3.24, -1.56, 0.0, 1.46, 2.82], "volume_change_per_unit_strain": 1.15, "lowest_form": {"plane": ["(0 0 1)", "(0 0 1)", null, "(1 0 0)", "(1 0 0)"], "change_in_formation_energy_meV": [143, 72, 0, -91, -181], "mean_distance_from_O_to_its_1_nearest_P_Å": [1.576, 1.575, 1.575, 1.576, 1.576]}, "saddle": {"plane": ["(0 1 0)", "(0 1 0)", null, "(0 0 1)", "(0 0 1)"], "change_in_formation_energy_meV": [67, 34, 0, -96, -195], "mean_distance_from_O_to_its_1_nearest_Ga_Å": [1.8, 1.799, 1.798, 1.8, 1.803]}, "barrier_eV": [2.232, 2.27, 2.308, 2.303, 2.295]}, "uniaxial_stress_along_[1 1 0]_unless_another_is_named": {"strain_%": [-1.0, 0.0, 1.0], "stress_GPa": [-1.52, 0.0, 1.45], "volume_change_per_unit_strain": 0.56, "lowest_form": {"direction": ["[1 1 0]", null, "[0 1 -1]"], "change_in_formation_energy_meV": [-6, 0, -92], "mean_distance_from_O_to_its_1_nearest_P_Å": [1.575, 1.575, 1.575]}, "saddle": {"direction": ["[1 0 1]", null, "[1 1 0]"], "change_in_formation_energy_meV": [-3, 0, -48], "mean_distance_from_O_to_its_1_nearest_Ga_Å": [1.798, 1.798, 1.799]}, "barrier_eV": [2.311, 2.308, 2.352]}}, "run_times": ["r²SCAN relaxation and search for lower states of the perfect supercell, in the DFT code (256 atoms): 223 s on 32 vCPUs (AMD EPYC).", "r²SCAN relaxation and search for lower states, in the DFT code (257 atoms): 431 s on 32 vCPUs (Intel Xeon).", "r²SCAN relaxations and searches for lower states under strain of the perfect supercell, in the DFT code, 7 runs (256 atoms): 277 to 1,028 s each on 32 vCPUs (AMD EPYC).", "r²SCAN relaxations and searches for lower states under strain, in the DFT code (257 atoms): 2,246 s on 32 vCPUs (AMD EPYC).", "r²SCAN saddle search and search for lower states, in the DFT code (257 atoms): 1,363 s on 32 vCPUs (AMD EPYC).", "r²SCAN saddle searches and searches for lower states under strain, in the DFT code (257 atoms): 3,817 s on 32 vCPUs (AMD EPYC).", "HSE06 relaxation and search for lower states of the perfect supercell, in the DFT code (256 atoms): 81 s on one H100.", "HSE06 relaxation and search for lower states, in the DFT code (257 atoms): 85 s on one H200.", "HSE06 saddle search and search for lower states, in the DFT code (257 atoms): 86 s on one H200.", "PBEsol relaxation and search for lower states of the perfect supercell, in the DFT code (256 atoms): 137 s on 32 vCPUs (AMD EPYC).", "PBEsol relaxation and search for lower states, in the DFT code (257 atoms): 287 s on 32 vCPUs (AMD EPYC).", "PBEsol saddle search and search for lower states, in the DFT code (257 atoms): 225 s on 32 vCPUs (AMD EPYC)."]}